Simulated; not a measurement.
{"formula": "MgMo2O7", "space_group": "P2_1", "property": "relaxed structure and formation energy", "method": {"name": "r²SCAN", "program": "dft", "known_error": "On oxides and halides in our tests, it missed measured formation enthalpies by 0.07 eV per atom and volumes by 1% on average. Its competing phases and elements may have used one too. Put on one zero, their energies agreed within 0.13 meV per atom in nine of ten, but about one magnetic run in fifty ended in another state."}, "notes": ["The hull is built from a list of measured and predicted phases of these elements, in the same method. Most of those were relaxed by a learned potential and then loosely by DFT, which in a few left the potential's cell as it was.", "In our tests the cohesive energies of 22 transition metals missed by 0.4 eV per atom on average, and a compound carries its elements' errors in proportion.", "A label such as Mo1 counts that element's sites, in the structure's order.", "The formation energy is relative to hcp Mg, bcc Mo and O₂ molecules.", "In a wide-gap oxide of Ti, V, Nb, Ta, Mo or W, the gap in r²SCAN is typically 0 to 15% below the measured edge of absorption, by our tests."], "caution": "Some of these results are doubtful; see the notes after them.", "structure": {"cell": {"a": 6.824, "b": 6.564, "c": 7.281, "beta": 102.82}, "sites": [["Mg", "2a", 0.03, 0, 0.1012], ["Mo", "2a", 0.0915, 0.4927, 0.3444], ["Mo", "2a", 0.4431, 0.4013, 0.7664], ["O", "2a", 0.0199, 0.3087, 0.1625], ["O", "2a", 0.0788, 0.7163, 0.2144], ["O", "2a", 0.0777, 1.0094, 0.5148], ["O", "2a", 0.2562, 0.4794, 0.8806], ["O", "2a", 0.3286, 0.0278, 0.1458], ["O", "2a", 0.342, 0.454, 0.5043], ["O", "2a", 0.4769, 0.1467, 0.7914]], "relaxed_in": "r²SCAN", "before_relaxation": {"source": "a calculated one from the Alexandria database", "space_group": "P2_1", "cell": {"a": 6.833, "b": 6.638, "c": 7.96, "beta": 105.56}, "sites": [["Mg", "2a", 0.0254, 0, 0.1091], ["Mo", "2a", 0.0881, 0.4829, 0.3211], ["Mo", "2a", 0.4326, 0.4125, 0.745], ["O", "2a", 0.0342, 0.3289, 0.1227], ["O", "2a", 0.0753, 0.7333, 0.2447], ["O", "2a", 0.103, 0.9467, 0.5781], ["O", "2a", 0.2461, 0.517, 0.839], ["O", "2a", 0.3299, 0.0386, 0.1764], ["O", "2a", 0.3353, 0.4292, 0.4926], ["O", "2a", 0.4686, 0.1622, 0.8015]]}}, "values": {"formation_energy_eV_per_atom": -2.222, "energy_above_hull_meV_per_atom": 100, "cohesive_energy_eV_per_atom": 5.51, "band_gap_eV": 4.03, "gap_is_direct": false, "least_direct_gap_eV": 4.07, "density_g_per_cm3": 3.43, "volume_Å3_per_atom": 15.9, "magnetic_order": "none", "dimensions_of_bonding": 3, "is_polar": true, "nearest_neighbours_Å": {"Mo–O": 1.69, "Mg–O": 1.99}, "neighbours": {"Mg": "6 O (5 at 1.99 to 2.26 and 1 at 2.66 Å) [1 more O at 2.96 Å]", "Mo1 and Mo2": "4 O at 1.69 to 1.91 Å [MoO₄ tetrahedron, uneven bonds, angles 101 to 116°]", "O1": "1 Mo at 1.78 Å and 2 Mg at 2.08 and 2.26 Å", "O2": "1 Mo at 1.74 Å and 2 Mg at 2.03 and 2.66 Å", "O3 and O7": "1 Mo at 1.69 to 1.71 Å", "O4 and O5": "1 Mo at 1.75 to 1.76 Å and 1 Mg at 1.99 to 2.00 Å", "O6": "2 Mo at 1.86 and 1.91 Å (137° apart)"}, "shortest_distances_of_other_pairs_Å": {"Mg–Mo": 3.17, "Mo–Mo": 3.5, "Mg–Mg": 3.58}, "lowest_mixture_of_other_formulas": [{"formula": "MgMoO4", "space_group": "C2/m", "share_of_atoms": 0.6, "formation_energy_eV_per_atom": -2.492, "structure_is_from": "the Materials Project"}, {"formula": "MoO3", "space_group": "P2_1/c", "share_of_atoms": 0.4, "formation_energy_eV_per_atom": -2.069, "structure_is_from": "the Materials Project"}], "energy_above_that_mixture_meV_per_atom": 100}, "measured": ["Measured on MgMo2O7 (P21/c): volume 15.68 Å³/atom (diffraction)."], "notes_on_the_results": {"notes": ["DFT reaches this structure both by itself and after a learned potential has taken the relaxation's first steps. No distortion of lower symmetry was looked for, except any that an order of spins or orbitals brings, so the crystal may be unstable against one.", "The crystal's relaxation moved far from the starting structure.", "Through its 6 O, Mg shares edges with 2 Mg and 1 Mo, and corners with 4 Mo. Through its 4 O, Mo1 shares an edge with 1 Mg, and corners with 2 Mg and 1 Mo (Mo–O–Mo 137°). Through its 4 O, Mo2 shares corners with 2 Mg and 1 Mo (Mo–O–Mo 137°).", "Another structure of this formula, a measured one (COD 2106441) in space group P2_1/c, lies 94 meV per atom below the crystal. That structure has a formation energy of −2.317 eV per atom and 15.9 Å³ per atom, and is listed with 40 atoms in its primitive cell. On its own mesh of k-points, that structure's gap is 4.1 eV in r²SCAN.", "The MoO₃ in the mixture lies 28 meV per atom below a measured form, which is in space group Pnma (COD 9014987).", "No moments survive from a start with parallel spins.", "The band gap is indirect, from the zone-boundary point k = (0, 0.5, 0) to the zone-boundary point k = (0.5, 0, 0). The least direct gap lies at a point near k = (0.32, 0, 0.04). Here k is in the reciprocal axes of the conventional cell."]}, "run_times": {"relaxation_and_ground_state": ["The learned potential PET-MAD, first guess at the structure, which DFT may not use (20 atoms): 19 s on 4 vCPUs (Intel Xeon).", "r²SCAN single point, 2 runs (20 atoms, spin-polarised): 23 s (24 k-points) and 25 s (30 k-points) on 4 vCPUs (AMD EPYC).", "r²SCAN single point (20 atoms, 120 k-points): 11 s on 16 vCPUs (AMD EPYC).", "r²SCAN relaxation, 3 runs (20 atoms): from 5 s (3×3×3 k-mesh, 2 steps) to 17 s (30 k-points, 9 steps) on 16 vCPUs (AMD EPYC), summing to 37 s.", "r²SCAN single point with band energies, 2 runs (20 atoms, 30 k-points): 10 s (bands at 51 k-points) and 17 s (bands at 89 k-points) on 16 vCPUs (AMD EPYC).", "r²SCAN single point with band energies (20 atoms, 30 k-points, bands at 20 k-points): 18 s on 4 vCPUs (AMD EPYC).", "Together these used 26 vCPU-minutes."]}}